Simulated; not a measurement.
{"formula": "Mn3Pt4Au", "space_group": "Pmmm", "property": "magnetic ground state among collinear orders", "method": {"name": "r²SCAN", "program": "dft", "known_error": "On metals of V to Ni other than oxides and halides in our tests, it told rightly whether a magnet has a net moment or is an antiferromagnet in 82 of 96, made strong magnets' net moments 14% too large on average, and gave moments to 13 of 22 that have no magnetic order. Its competing phases and elements may have used any of our builds. Put on one zero, their energies agreed within 0.13 meV per atom in nine of ten, but about one magnetic run in fifty ended in another state."}, "notes": ["The moments are spins alone, and a site's is that within a sphere whose radius is about 0.4 of its atom's shortest bond.", "A label such as Mn1 counts that element's sites, in the structure's order.", "The values with spin–orbit coupling rest on a further run, with no atom moved and the spins started along c. All the others leave it out.", "The polarisation is averaged over about 0.1 eV.", "Moments that are too large can reverse the polarisation's sign, as they do in iron.", "In our tests r²SCAN made most magnetic metals' net moments too large, a few by over half. A weak moment can be several times too large, and even a large one may not be real.", "r²SCAN's large moments on Mn made several metals' volumes over 5% too large in our tests."], "caution": "Some of these results are doubtful; see the notes after them.", "values": {"magnetic_order": "ferrimagnetic", "kind_of_order_is_decided_in_this_method": true, "net_moment_μB_per_formula_unit": 4.53, "magnetisation_T": 0.44, "site_moments_μB": {"Mn1": -4.03, "Mn2": 4.13, "Pt2": 0.1, "Pt3": 0.06, "Au": 0.08}, "spin_polarisation_at_fermi_level_percent": 27, "with_spin_orbit": {"sizes_of_spin_moments_μB": {"Mn": {"from": 4.01, "to": 4.12}}, "net_spin_moment_μB_per_formula_unit": 4.5}, "without_it_on_the_same_k_points": {"sizes_of_spin_moments_μB": {"Mn": {"from": 4.03, "to": 4.13}}, "net_spin_moment_μB_per_formula_unit": 4.52}, "list_of_orders": [{"order": "the ground state's order (spins opposed in all of the Mn1–Mn2 pairs at 2.90 Å, none of the Mn1–Mn1 pairs at 3.69 Å, none of the Mn2–Mn2 pairs at 4.02 Å and none at 4.15 Å)", "energy_meV_per_magnetic_atom": -127}, {"order": "spins opposed in all of the Mn1–Mn2 pairs at 2.90 Å, none of the Mn1–Mn1 pairs at 3.69 Å, all of the Mn2–Mn2 pairs at 4.02 Å and none at 4.15 Å", "energy_meV_per_magnetic_atom": -89}, {"order": "spins opposed in half of the Mn1–Mn2 pairs at 2.90 Å, none of the Mn1–Mn1 pairs at 3.69 Å, none of the Mn2–Mn2 pairs at 4.02 Å and all at 4.15 Å", "energy_meV_per_magnetic_atom": -78}, {"order": "parallel spins", "energy_meV_per_magnetic_atom": 0}]}, "structure": {"cell": {"a": 3.779, "b": 4.005, "c": 8.012}, "sites": [["Mn", "1a", 0, 0, 0], ["Mn", "2r", 0, 0.5, 0.2504], ["Pt", "1f", 0.5, 0.5, 0], ["Pt", "1h", 0.5, 0.5, 0.5], ["Pt", "2s", 0.5, 0, 0.2403], ["Au", "1c", 0, 0, 0.5]], "relaxed_in": "r²SCAN", "starting_structure": "a calculated one from the Alexandria database"}, "ground_state": {"method": "r²SCAN", "program": "dft", "energy_above_hull_meV_per_atom": 10}, "notes_on_the_results": {"notes": ["By their coarse meshes of k-points, the list's energies can be several meV off.", "Spins are opposed in all of the Mn1–Mn2 pairs at 2.83 Å and in none of the Mn1–Mn1 pairs at 3.78 Å.", "This is the lowest state found from 18 collinear starts. The list's distances and energies, per Mn, are from rougher runs with fewer k-points, on the structure relaxed from parallel spins. With the two compared states relaxed and with the full k-points, this state lies 150 meV per Mn below parallel spins. The list leaves out further states, from −75 up."]}}